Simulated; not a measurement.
{"formula": "P2TeO6F2", "space_group": "P-3", "property": "one free layer's structure and bands, and the energy to peel it off the crystal", "method": {"name": "r²SCAN+rVV10, with HSE06 for the gap that is marked so", "program": "dft", "known_error": "In our tests its exfoliation energies lay within the wide scatter of measurements for three crystals and 35% under the one measurement for a fourth, the gaps of 11 monolayers were on average a fifth narrower than tunnelling spectra give on a substrate (which itself narrows them), and the ionisation energies of three dichalcogenides were within 0.15 eV of the usual values on a substrate, so that with the narrow gaps their affinities came out 0.4 to 0.6 eV too large, while wide-gap BN's ionisation energy was 1.5 eV too small. Those tests were all without HSE06."}, "notes": ["The layer's other figures leave out spin–orbit coupling.", "The shortest contact between the crystal's layers is F–F.", "The layer was relaxed with about 14 Å of vacuum between its images, keeping its symmetry, and wasn't tested for distortions or unstable vibrations. Its cell is converged to about 0.3% by its stress, with any steps made between relaxations in fixed cells.", "The space group and the ground state are the bulk crystal's, as are the sizes of the errors in the later notes, though their warnings about the method hold for the layer too.", "The remaining notes are on the crystal's structure and ground state.", "The gap in r²SCAN+rVV10 is typically 20 to 30% too narrow, by our tests.", "With spin–orbit coupling a gap in r²SCAN+rVV10 is usually too narrow, so it needn't be nearer the real one than the gap without."], "caution": "Some of these results are doubtful; see the notes after them.", "structure": {"free_layer": {"layer_group_in_its_standard_setting": "p-3", "cell": {"a": 5.099, "b": 5.099, "gamma": 120.0}, "columns": ["element", "x", "y", "height_Å"], "atoms": [["P", 0.3333, 0.6667, -1.678], ["P", 0.6667, 0.3333, 1.678], ["Te", 0.0, 0.0, 0.0], ["O", 0.0589, 0.368, -1.264], ["O", 0.3092, 0.9412, -1.264], ["O", 0.632, 0.6908, -1.264], ["O", 0.368, 0.3092, 1.264], ["O", 0.6908, 0.0589, 1.264], ["O", 0.9412, 0.632, 1.264], ["F", 0.3333, 0.6667, -3.218], ["F", 0.6667, 0.3333, 3.218]], "relaxed_in": "r²SCAN+rVV10"}, "bulk_crystal": {"cell": {"a": 5.115, "c": 6.821}, "sites": [["P", "2d", "1/3", "2/3", 0.2451], ["Te", "1a", 0, 0, 0], ["O", "6g", 0.0611, 0.3679, 0.1848], ["F", "2d", "1/3", "2/3", 0.4712]], "relaxed_in": "r²SCAN+rVV10", "starting_structure": "a calculated one from the Alexandria database"}}, "values": {"exfoliation_energy_meV_per_Å2": 12.5, "exfoliation_energy_meV_per_atom": 26, "layer_band_gap_eV": 4.45, "layer_gap_is_direct": null, "layer_least_direct_gap_eV": 4.46, "layer_least_direct_gap_at": "Γ", "layer_band_gap_hse06_eV": 5.26, "layer_band_gap_with_spin_orbit_eV": 4.0, "layer_ionisation_energy_eV": 7.51, "layer_electron_affinity_eV": 3.06, "layer_magnetic_order": "none", "layer_thickness_between_outermost_nuclei_Å": 6.44, "layer_strain_when_freed_percent": -0.3, "layer_spacing_in_the_crystal_Å": 6.82, "shortest_contact_between_layers_Å": 2.98}, "ground_state": {"method": "r²SCAN+rVV10", "program": "dft", "energy_above_hull_meV_per_atom": 24, "magnetic_order": "none"}, "notes_on_the_results": {"notes": ["The layer's gap comes out indirect, with its valence top at a point 0.3 of the way from Γ to M and its conduction bottom at Γ, but by under 0.1 eV, too little for the method to settle.", "In HSE06, by the DFT code, at the same positions and without spin–orbit coupling, the layer's gap is 5.26 eV, direct or nearly so. The crystal's gap in HSE06 is 5.07 eV.", "In the DFT code's r²SCAN+rVV10, the layer's gap is 4.00 eV with spin–orbit coupling and 4.45 eV without."]}, "run_times": {"this_property": ["r²SCAN+rVV10 single point, 8 runs (11 atoms): from 6 s (16 k-points, cell with vacuum) to 14 s (100 k-points) on 4 vCPUs (AMD EPYC), summing to 69 s.", "r²SCAN+rVV10 relaxation in a fixed cell, 3 runs (11 atoms, 25 k-points, cell with vacuum): from 6 s (5 steps) to 8 s (6 steps) on 16 vCPUs (AMD EPYC), summing to 21 s.", "r²SCAN+rVV10 single point with band energies, 4 runs (11 atoms, 25 k-points, cell with vacuum): from 6 s to 8 s (both of those: bands at 50 k-points) on 16 vCPUs (AMD EPYC), summing to 28 s.", "HSE06 single point with band energies, 2 runs (11 atoms): 10 s (36 k-points, bands at 2 k-points) and 18 s (16 k-points, bands at 3 k-points, cell with vacuum) on 16 vCPUs (AMD EPYC).", "r²SCAN+rVV10+SOC single point with band energies, 2 runs (11 atoms, 16 k-points, cell with vacuum): 8 s (with a search for the band edges over many further k-points) and 10 s (bands at 9 k-points) on 16 vCPUs (AMD EPYC).", "Together these used 30 vCPU-minutes."]}}